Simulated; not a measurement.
{"series": "On the (10-14) face of a dichloride of the CdCl₂ type, Al(CH₃)₃ hands one CH₃ to a metal atom, and leaves with one of the surface's halogen atoms", "what_changes": "the compound", "about": "These values are gathered from the members' own records, and the series may have further members that aren't given here. A pair of members is compared in the methods that have both. The methods disagree on it if two put it in opposite orders, each by more than any stated margin, and it's otherwise too close to tell if one is within that margin. Signs are counted likewise. A percentage is null where the mean size is within the margin. Agreement between methods doesn't show that they're right.", "quantities": [{"quantity": "the adsorption energy, in eV", "methods_and_checks": ["A model of a step in thermal atomic layer etching. Materials and reagents are varied systematically, so this pair needn't be a known or workable etch. A star marks what is bound to the surface. Each gas is the one written molecule, though some would condense or form dimers, as those of Al and Ga do strongly. Plane-wave PAW DFT on slabs in the DFT code, with no zero-point terms. A learned potential proposed the structures, r²SCAN+rVV10 converged them, and any other method is a single point on those. This sort missed our check against the temperatures at which chlorosilanes begin to exchange Cl for F on fluoride powders, which tests only an order. Over 14 cases, the path's highest point over the free reagent in r²SCAN+rVV10 put 16 of 22 like pairs (73%) in the measured order, where the mark was 75% and chance gives 50%. No other reagent or sort of surface was tested. Si(CH₃)₄, which doesn't react, lay above SiCl₄ on 5 of the 5 fluorides that have both values, where the mark was 5 of 6. No single step's measured barrier was found. RPBE has no dispersion term, so can put a state that dispersion binds, as it does a large adsorbed molecule, far too high. The methods' agreement is therefore also counted without it. A search with twice the effort and another seed led DFT to a highest saddle or a product over 0.1 eV lower in 8 of 28 repeated cases (by up to 1.19 eV), and to another sort of outcome in 3. On bare oxides alone, it found a lower one in 4 of 7. "], "members": [{"member": "CoCl₂", "note": "Cl* + Al(CH₃)₃ → CH₃* + AlCl(CH₃)₂. The gas is bound as an adduct, by its Al to the surface's Cl. The gap all but closes on the way. HSE06-D3(BJ) is less sure here. Its own record lists a doubt.", "r²SCAN+rVV10": -1.08, "HSE06-D3(BJ)": -1.04, "rev-vdW-DF2": -0.85, "RPBE": 0.18}, {"member": "MgCl₂", "note": "Cl* + Al(CH₃)₃ → CH₃* + AlCl(CH₃)₂. The gas is bound as an adduct, by its Al to the surface's Cl.", "r²SCAN+rVV10": -1.16, "HSE06-D3(BJ)": -1.2, "rev-vdW-DF2": -0.93, "RPBE": -0.04, "ωB97M-V": -1.16}, {"member": "NiCl₂", "note": "Cl* + Al(CH₃)₃ → CH₃* + AlCl(CH₃)₂. The gas is bound as an adduct, by its Al to the surface's Cl. The gap all but closes on the way. Its own record lists a doubt.", "r²SCAN+rVV10": -1.25, "HSE06-D3(BJ)": -1.17, "rev-vdW-DF2": -1.01, "RPBE": 0.06}], "agreement": {"margin": 0.03, "all methods but RPBE": {"on_each_member's_sign": {"agree": 3, "disagree": 0}, "on_each_pair's_order": {"agree": 2, "disagree": 0, "too_close_to_tell": 1}}, "all methods": {"on_each_member's_sign": {"agree": 1, "disagree": 2}, "on_each_pair's_order": {"agree": 2, "disagree": 1}}, "HSE06-D3(BJ) against r²SCAN+rVV10": {"on_each_member's_sign": {"agree": 3, "disagree": 0}, "on_each_pair's_order": {"agree": 2, "disagree": 0, "too_close_to_tell": 1}, "mean_difference": 0.0267, "mean_absolute_difference_as_percent_of_the_mean_size": 4.6, "mean_absolute_difference_in_changes_between_members_as_percent_of_their_mean_size": 70.6}, "rev-vdW-DF2 against r²SCAN+rVV10": {"on_each_member's_sign": {"agree": 3, "disagree": 0}, "on_each_pair's_order": {"agree": 3, "disagree": 0}, "mean_difference": 0.233, "mean_absolute_difference_as_percent_of_the_mean_size": 20.1, "mean_absolute_difference_in_changes_between_members_as_percent_of_their_mean_size": 5.9}, "RPBE against r²SCAN+rVV10": {"on_each_member's_sign": {"agree": 1, "disagree": 2}, "on_each_pair's_order": {"agree": 2, "disagree": 1}, "mean_difference": 1.23, "mean_absolute_difference_as_percent_of_the_mean_size": 105.7, "mean_absolute_difference_in_changes_between_members_as_percent_of_their_mean_size": 111.8}}}, {"quantity": "the reaction energy, in eV", "methods_and_checks": ["A model of a step in thermal atomic layer etching. Materials and reagents are varied systematically, so this pair needn't be a known or workable etch. A star marks what is bound to the surface. Each gas is the one written molecule, though some would condense or form dimers, as those of Al and Ga do strongly. Plane-wave PAW DFT on slabs in the DFT code, with no zero-point terms. A learned potential proposed the structures, r²SCAN+rVV10 converged them, and any other method is a single point on those. This sort missed our check against the temperatures at which chlorosilanes begin to exchange Cl for F on fluoride powders, which tests only an order. Over 14 cases, the path's highest point over the free reagent in r²SCAN+rVV10 put 16 of 22 like pairs (73%) in the measured order, where the mark was 75% and chance gives 50%. No other reagent or sort of surface was tested. Si(CH₃)₄, which doesn't react, lay above SiCl₄ on 5 of the 5 fluorides that have both values, where the mark was 5 of 6. No single step's measured barrier was found. RPBE has no dispersion term, so can put a state that dispersion binds, as it does a large adsorbed molecule, far too high. The methods' agreement is therefore also counted without it. A search with twice the effort and another seed led DFT to a highest saddle or a product over 0.1 eV lower in 8 of 28 repeated cases (by up to 1.19 eV), and to another sort of outcome in 3. On bare oxides alone, it found a lower one in 4 of 7. "], "members": [{"member": "CoCl₂", "note": "Cl* + Al(CH₃)₃ → CH₃* + AlCl(CH₃)₂. The gap all but closes on the way. The surface after is in the lowest form that was found with the ligand on that atom, and not the path's own. In r²SCAN+rVV10 another spin of the surface lies within 0.3 eV, which the other methods didn't calculate and may prefer. r²SCAN+rVV10 chose that product, and in rev-vdW-DF2 the path's own is lower. Its own record lists a doubt.", "r²SCAN+rVV10": 0.58, "rev-vdW-DF2": 0.48, "RPBE": 0.45, "ωB97M-V": 0.62}, {"member": "MgCl₂", "note": "Cl* + Al(CH₃)₃ → CH₃* + AlCl(CH₃)₂.", "r²SCAN+rVV10": 0.88, "HSE06-D3(BJ)": 0.92, "rev-vdW-DF2": 0.85, "RPBE": 0.85, "ωB97M-V": 0.89}, {"member": "NiCl₂", "note": "Cl* + Al(CH₃)₃ → CH₃* + AlCl(CH₃)₂. The gap all but closes on the way. The surface after is in the lowest form that was found with the ligand on that atom, and not the path's own. In r²SCAN+rVV10 another spin of the surface lies within 0.3 eV, which the other methods didn't calculate and may prefer. r²SCAN+rVV10 chose that product, and in rev-vdW-DF2 and RPBE the path's own is lower. Its own record lists a doubt.", "r²SCAN+rVV10": 0.59, "rev-vdW-DF2": 0.3, "RPBE": 0.52}], "agreement": {"margin": 0.03, "all methods but RPBE": {"on_each_member's_sign": {"agree": 3, "disagree": 0}, "on_each_pair's_order": {"agree": 2, "disagree": 0, "too_close_to_tell": 1}}, "all methods": {"on_each_member's_sign": {"agree": 3, "disagree": 0}, "on_each_pair's_order": {"agree": 2, "disagree": 1}}, "rev-vdW-DF2 against r²SCAN+rVV10": {"on_each_member's_sign": {"agree": 3, "disagree": 0}, "on_each_pair's_order": {"agree": 2, "disagree": 0, "too_close_to_tell": 1}, "mean_difference": -0.14, "mean_absolute_difference_as_percent_of_the_mean_size": 20.5, "mean_absolute_difference_in_changes_between_members_as_percent_of_their_mean_size": 86.7}, "ωB97M-V against r²SCAN+rVV10": {"on_each_member's_sign": {"agree": 2, "disagree": 0}, "on_each_pair's_order": {"agree": 1, "disagree": 0}, "mean_difference": 0.025, "mean_absolute_difference_as_percent_of_the_mean_size": 3.4, "mean_absolute_difference_in_changes_between_members_as_percent_of_their_mean_size": 10.0}, "RPBE against r²SCAN+rVV10": {"on_each_member's_sign": {"agree": 3, "disagree": 0}, "on_each_pair's_order": {"agree": 2, "disagree": 0, "too_close_to_tell": 1}, "mean_difference": -0.0767, "mean_absolute_difference_as_percent_of_the_mean_size": 11.2, "mean_absolute_difference_in_changes_between_members_as_percent_of_their_mean_size": 33.3}}}]}